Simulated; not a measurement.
{"formula": "Sc3ZrRu4", "space_group": "R-3m", "property": "orbital make-up of the electronic states", "method": {"name": "r²SCAN, with Löwdin's projections of the states", "program": "our DFT code", "known_error": "In our tests on 61 crystals, our DFT code and VASP agreed within 0.05 eV on a centre and 1 point on a share nine times in ten, but another choice of orbitals often changes a share by 10 to 60% of itself, and typically moves a centre by 0.1 eV, or by 0.3 for an early metal's d and 0.7 for a metal's p."}, "notes": ["Our DFT code projects the states on free atoms' orbitals, made orthogonal by Löwdin's method, and our own script averages over energy, so counts and shares are approximate.", "A shell's centre is the mean energy of the middle 80% of its filled states, over all its element's atoms, and its marks are the means around their 10% and 90% points. Its count includes its share of the bonds, so a formally empty shell has one too.", "Energies are from the Fermi level, and states are counted down to −12 eV, or −17 for Sc 3d and Zr 4d. A shell may have gaps between its marks, so its centre is a mean and needn't be a level. Weight in a distant band can pull a mark far out, and the centre too.", "Densities of states are of both spins, and are converged to about 5%, except beside narrow peaks and in dips. Those at the Fermi level are averaged over about 0.1 eV, so beside a steep edge they take in its tail.", "The rest of the states lies in shells that aren't named, such as most elements' outer s, or in no orbital, as between the atoms. Most metals' empty p shells aren't projected on, so their neighbours' counts and shares take in part of that weight.", "The d shell of Sc is wide enough to take in part of the neighbours' states, so its weight in the filled states and at the Fermi level can be too high."], "values": {"filled_shells": {"Sc 3d": {"electrons_per_atom": 1.8, "centre_eV": -1.82, "lower_mark_eV": -3.3, "upper_mark_eV": -0.4}, "Zr 4d": {"electrons_per_atom": 2.9, "centre_eV": -2.32, "lower_mark_eV": -3.6, "upper_mark_eV": -0.6}, "Ru 4d": {"electrons_per_atom": 7.5, "centre_eV": -1.79, "lower_mark_eV": -3.2, "upper_mark_eV": -0.6}}, "states_at_the_fermi_level_per_eV_per_atom": 0.59, "mean_states_per_eV_per_atom_in_ranges_from_the_fermi_level": {"−1.5 to 0 eV": 1.4, "−0.3 to 0 eV": 0.81, "0 to 0.3 eV": 0.49, "0 to 1.5 eV": 0.28}, "shares_at_the_fermi_level_percent": {"Ru 4d": 39, "Sc 3d": 27, "Zr 4d": 10, "the rest": 24}, "states_at_the_fermi_level_per_eV_per_atom_of_its_element": {"Sc 3d": 0.43, "Zr 4d": 0.46, "Ru 4d": 0.46}}, "structure": {"cell": {"a": 4.54, "c": 22.196}, "sites": [["Sc", "3a", 0, 0, 0], ["Sc", "6c", 0, 0, 0.2518], ["Zr", "3b", 0, 0, 0.5], ["Ru", "6c", 0, 0, 0.1259], ["Ru", "6c", 0, 0, 0.376]], "relaxed_in": "r²SCAN", "starting_structure": "a calculated one from the Alexandria database"}, "ground_state": {"method": "r²SCAN", "program": "our DFT code", "energy_above_hull_meV_per_atom": 0, "magnetic_order": "none"}, "repeats": [{"of": "the analysis of the shells", "report": ["Our own script projected VASP's r²SCAN states of our DFT code's structure on free atoms' orbitals, made orthogonal by Löwdin's method, so counts and shares are approximate.", "Filled states per atom, of the shells that this analysis covers, with their centre, and in brackets their mean energies around the 10% and the 90% mark: Sc 3d, 1.8 electrons at −1.83 eV (−3.31 to −0.40); Zr 4d, 3.0 electrons at −2.33 eV (−3.56 to −0.65); Ru 4d, 7.5 electrons at −1.79 eV (−3.19 to −0.57).", "Energies are from the Fermi level, and states are counted down to −12 eV, or −17 for Sc 3d and Zr 4d. A shell may have gaps between its marks, and a little weight in a distant band can pull either one far out. The d shell of Sc is wide enough to take in part of its neighbours' states, so its count can be too high."]}, {"of": "the analysis of the Fermi level", "report": ["Our own script projected VASP's r²SCAN states of our DFT code's structure on free atoms' orbitals, made orthogonal by Löwdin's method, so counts and shares are approximate.", "States at the Fermi level, per eV and per atom of each element: Sc 3d 0.424, Zr 4d 0.454 and Ru 4d 0.461. So the states there are 27% Sc 3d, 10% Zr 4d, 39% Ru 4d and 24% in other orbitals. The d shell of Sc is wide enough to take in part of its neighbours' states, so its share can be too high.", "All the states, of both spins, per eV and atom: 0.590 at the Fermi level. Below it they average 0.817 over 0.3 eV and 1.406 over 1.5 eV, and above it 0.487 and 0.279.", "Within 1.5 eV of the Fermi level, and averaged over about 0.1 eV, that density is highest (1.88) at −0.90 eV. It is lowest (0.14) at +1.25 eV."]}], "notes_on_the_results": {"notes": ["Within 1.5 eV of the Fermi level the density of states, per eV and atom and averaged over about 0.1 eV, is highest (1.88) at −0.90 eV. Within 1.5 eV of the Fermi level it is lowest (0.15) at +1.25 eV."]}, "run_times": {"this_property": ["Our DFT code, r²SCAN single point with density of states (8 atoms, 9×9×9 k-mesh, 17×17×17 k-mesh for the density of states): 27 s on 16 vCPUs (AMD EPYC)."]}}